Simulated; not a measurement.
{"formula": "BaTiSe3", "space_group": "P6_3/mmc", "property": "band gap", "method": {"name": "HSE06, without phonons or spin–orbit coupling", "program": "dft", "known_error": "In our tests HSE06 closed several narrow gaps, of up to 0.3 eV, and an optical one of 0.75 eV. A zero can also be false where the real crystal has a lower symmetry."}, "notes": ["The calculation keeps the crystal's symmetry, so it could miss a gap that needs orbitals or charges to order, or atoms to pair."], "structure": {"cell": {"a": 7.027, "c": 6.007}, "sites": [["Ba", "2c", "1/3", "2/3", 0.25], ["Ti", "2a", 0, 0, 0], ["Se", "6h", 0.8306, 0.6612, 0.25]], "relaxed_in": "r²SCAN+rVV10", "starting_structure": "a calculated one from the Materials Project"}, "values": {"band_gap_eV": 0.0}, "measured": ["Measured: band gap 0.2 eV (polarised FTIR transmission)."], "ground_state": {"method": "r²SCAN+rVV10", "program": "dft", "energy_above_hull_meV_per_atom": 5, "band_gap_eV": 0.0, "magnetic_order": "none"}, "notes_on_the_results": {"notes": ["The bands touch, cross or nearly do, so any gap is under 0.05 eV.", "The band edges aren't followed once the gap has closed, so how far the bands overlap or have crossed is unknown."]}, "run_times": {"this_property": ["HSE06 single point with band energies (10 atoms, 80 k-points, bands at 6 k-points): 2.5 min on 16 vCPUs (Intel Xeon).", "HSE06 single point (10 atoms, 80 k-points): 69 s on 16 vCPUs (Intel Xeon).", "Together these used 58 vCPU-minutes."]}}